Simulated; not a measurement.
{"formula": "GeO", "space_group": "Pca2_1", "property": "Pockels effect", "method": {"name": "r²SCAN perturbation theory for χ⁽²⁾, the Raman tensors and the Born charges, and r²SCAN+rVV10 finite displacements for the vibrations at Γ, in a clamped cell at 0 K and at low optical frequency", "program": "The DFT code, with our own scripts for combining those by Veithen, Gonze and Ghosez's formula", "known_error": "In our tests on ten bulk crystals with gaps over 1.5 eV in r²SCAN, a main entry was typically 16% from the measured one and 0.6 to 1.3 times it, but three or four times off against films of AlN and GaN, and other entries were rougher."}, "notes": ["r is in Voigt's notation, with x, y and z along a, b and c. Symmetry gives the entries that aren't listed, and all change sign in the inverted crystal.", "Each largest value is over all polarisations of the light and directions of the field. The field's sense, which isn't given, is the one that makes r positive, and its parts' signs follow that.", "A field E changes the refractive index n by −n³rE/2.", "The remaining notes are on the crystal's structure and ground state.", "The gap in r²SCAN+rVV10 is typically 20 to 30% too narrow, by our tests."], "structure": {"cell": {"a": 5.054, "b": 5.268, "c": 4.739}, "sites": [["Ge", "4a", 0.0372, 0.22, 0], ["O", "4a", 0.1232, 0.0951, 0.369]], "relaxed_in": "r²SCAN+rVV10", "starting_structure": "a guess, made by putting other elements into another crystal's structure, and relaxing or resizing it with learned potentials"}, "values": {"largest_r_pm_per_V": 2.42, "largest_n3r_pm_per_V": 27.7, "largest_n3r_over_the_permittivity_along_the_field_pm_per_V": 2.36, "of_the_largest_r": {"light_polarised": "along b", "field": "along c", "electrons_part_pm_per_V": 0.27, "ions_part_pm_per_V": 2.15, "clamped_permittivity_along_the_field": 11.7, "vibrations_that_give_most": [{"frequency_cm-1": 199, "part_pm_per_V": 1.39, "kinetic_energy": "91% on O"}, {"frequency_cm-1": 276, "part_pm_per_V": 1.36, "kinetic_energy": "92% on Ge"}, {"frequency_cm-1": 418, "part_pm_per_V": -0.42, "kinetic_energy": "90% on O and 10% on Ge"}]}, "r_pm_per_V": {"r23": -2.42, "r33": -1.13, "r42": -0.77, "r13": -0.26, "r51": -0.18}, "electrons_parts_pm_per_V": {"r23": -0.27, "r33": -1.08, "r42": -0.26, "r13": 0.12, "r51": 0.11}, "ions_parts_pm_per_V": {"r23": -2.15, "r33": -0.05, "r42": -0.51, "r13": -0.38, "r51": -0.3}, "refractive_indices_for_light_polarised": {"along a": 2.265, "along b": 2.254, "along c": 2.274}}, "measured": ["Measured on GeO (amorphous): refractive index 1.78."], "ground_state": {"method": "r²SCAN+rVV10", "program": "dft", "energy_above_hull_meV_per_atom": 170, "magnetic_order": "none"}, "notes_on_the_results": {"notes": ["The electrons' response keeps r²SCAN's own gap, which is about 2.2 eV on its k-mesh, though a mesh can miss the band edges. The cell is clamped, as above its acoustic resonances, so the part that a piezoelectric strain adds is left out.", "The product n³r is largest for about the same light and field as r.", "The ratio of n³r to the clamped permittivity along the field is largest for about the same light and field as r."]}, "run_times": {"this_property": ["r²SCAN DFPT Raman tensors and χ⁽²⁾ with their ground state (8 atoms, 5×5×5 k-mesh, further k-points of its own for the field's response): 52 s on 16 vCPUs (AMD EPYC).", "r²SCAN+rVV10 finite-difference Γ-point phonons with their ground state (8 atoms, 108 k-points): 27 s on 16 vCPUs (AMD EPYC).", "r²SCAN DFPT permittivity and Born charges with their ground state (8 atoms, 108 k-points, further k-points of its own for the field's response): 10 s on 16 vCPUs (AMD EPYC).", "Together these used 24 vCPU-minutes."]}}